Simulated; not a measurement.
{"formula": "MgSn3Br2Cl6", "space_group": "C2/m", "property": "band gap", "method": {"name": "HSE06, without phonons or spin–orbit coupling, but for the values that name the coupling", "program": "dft", "known_error": "In our tests on 31 oxides and halides of Zn, Cd, Ga, In, Ge, Sn or Sb, HSE06's gap was nearly always narrower than the measured one, by 0.55 eV on average."}, "notes": ["The change that spin–orbit coupling makes to the gap is from HSE06 made self-consistent with it.", "Coordinates of k are in the reciprocal axes of the conventional cell."], "structure": {"cell": {"a": 14.217, "b": 7.871, "c": 6.203, "beta": 92.76}, "sites": [["Mg", "2a", 0, 0, 0], ["Sn", "2d", 0, 0.5, 0.5], ["Sn", "4e", 0.25, 0.25, 0], ["Br", "4i", 0.3152, 0, 0.6866], ["Cl", "4i", 0.1485, 0, 0.2284], ["Cl", "8j", 0.072, 0.2318, 0.7716]], "relaxed_in": "r²SCAN+rVV10", "starting_structure": "a calculated one from the Alexandria database"}, "values": {"band_gap_eV": 2.8, "gap_type": "indirect", "valence_top_at": "zone-boundary point k = (0.5, 0.5, 0)", "conduction_bottom_at": "Γ", "least_direct_gap_eV": 2.92, "least_direct_gap_at": "Γ", "band_gap_with_spin_orbit_eV": 2.75, "least_direct_gap_with_spin_orbit_eV": 2.86}, "ground_state": {"method": "r²SCAN+rVV10", "program": "dft", "energy_above_hull_meV_per_atom": 85, "band_gap_eV": 2.31, "band_gap_with_spin_orbit_eV": 2.27, "magnetic_order": "none"}, "run_times": {"this_property": ["HSE06 single point with band energies, 2 runs (12 atoms): 13 s (18 k-points, bands at 1 k-point) and 27 s (30 k-points, bands at 3 k-points) on 16 vCPUs (Intel Xeon).", "HSE06+SOC single point with band energies (12 atoms, 18 k-points, bands at 1 k-point): 82 s on 16 vCPUs (Intel Xeon).", "Together these used 33 vCPU-minutes."]}}